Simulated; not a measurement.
{"formula": "Ti4C3S", "space_group": "P6_3/mmc", "property": "relaxed structure and formation energy", "method": {"name": "r²SCAN", "program": "dft", "known_error": "On alloys and other crystals with few anions or none in our tests, it missed measured formation enthalpies by 0.05 eV per atom and volumes by 1.5% on average. Its competing phases and elements may have used any of our builds. Put on one zero, their energies agreed within 0.13 meV per atom in nine of ten, but about one magnetic run in fifty ended in another state."}, "notes": ["A learned potential took the relaxation's first steps, and DFT finished it. No distortion of lower symmetry was looked for, except any that an order of spins or orbitals brings, so the crystal may be unstable against one.", "The hull is built from a list of measured and predicted phases of these elements, in the same method. Most of those were relaxed by a learned potential and then loosely by DFT, which in a few left the potential's cell as it was.", "In our tests the cohesive energies of 22 transition metals missed by 0.4 eV per atom on average, and a compound carries its elements' errors in proportion.", "The states at the Fermi level are averaged over about 0.1 eV.", "A label such as Ti1 counts that element's sites, in the structure's order.", "Our list of phases has no other structure of this formula, so none was compared."], "values": {"formation_energy_eV_per_atom": -1.193, "energy_above_hull_meV_per_atom": 11, "cohesive_energy_eV_per_atom": 6.76, "band_gap_eV": 0.0, "states_at_fermi_level_per_eV_per_atom": 0.2, "unenhanced_sommerfeld_coefficient_mJ_per_K2_per_mol_of_atoms": 0.46, "density_g_per_cm3": 4.77, "volume_Å3_per_atom": 11.29, "magnetic_order": "none", "dimensions_of_bonding": 3, "is_polar": false, "nearest_neighbours_Å": {"Ti–C": 2.1, "Ti–S": 2.51}, "neighbours": {"Ti1": "3 C at 2.10 Å, 3 S at 2.51 Å and 10 Ti (3 at 2.98, 6 at 3.14 and 1 at 3.47 Å) [TiC₃S₃ octahedron, angles 77 to 97°]", "Ti2": "6 C (3 at 2.17 and 3 at 2.24 Å) and 12 Ti (3 at 2.98, 3 at 2.99 and 6 at 3.14 Å) [TiC₆ octahedron]", "C1": "6 Ti at 2.17 Å", "C2": "6 Ti (3 at 2.10 and 3 at 2.24 Å)", "S": "6 Ti at 2.51 Å"}, "lowest_mixture_of_other_formulas": [{"formula": "Ti3C2S", "space_group": "P6_3/mmc", "share_of_atoms": 0.75, "formation_energy_eV_per_atom": -1.279, "structure_is_from": "OQMD"}, {"formula": "TiC", "space_group": "Fm-3m", "share_of_atoms": 0.25, "formation_energy_eV_per_atom": -0.98, "structure_is_from": "the Materials Project"}], "energy_above_that_mixture_meV_per_atom": 11}, "structure": {"cell": {"a": 3.14, "c": 21.154}, "sites": [["Ti", "4e", 0, 0, 0.168], ["Ti", "4f", "1/3", "2/3", 0.0561], ["C", "2a", 0, 0, 0], ["C", "4f", "1/3", "2/3", 0.6182], ["S", "2c", "1/3", "2/3", 0.25]], "relaxed_in": "r²SCAN", "before_relaxation": {"source": "a calculated one from the Open Quantum Materials Database", "space_group": "P6_3/mmc", "cell": {"a": 3.144, "c": 21.162}, "sites": [["Ti", "4e", 0, 0, 0.1681], ["Ti", "4f", "1/3", "2/3", 0.0561], ["C", "2a", 0, 0, 0], ["C", "4f", "1/3", "2/3", 0.6175], ["S", "2c", "1/3", "2/3", 0.25]]}}, "notes_on_the_results": {"notes": ["Through its 3 C and 3 S, Ti1 shares a face with 1 Ti, edges with 9 Ti, and corners with 9 Ti (Ti–C/S–Ti 138 to 174°). Through its 6 C, Ti2 shares edges with 12 Ti, and corners with 6 Ti (Ti–C–Ti 174 to 180°).", "The formation energy is relative to ω-Ti (lower in r²SCAN than its usual form), graphite and orthorhombic S₈.", "The relaxed crystal is itself among the listed phases, one from OQMD.", "No lower state came from starting with parallel spins.", "It has no gap, as the valence and conduction bands overlap, by at least 0.34 eV."]}, "run_times": {"relaxation_and_ground_state": ["The learned potential PET-MAD, first guess at the structure, which DFT may not use (16 atoms): 12 s on 4 vCPUs (AMD EPYC).", "r²SCAN single point, 5 runs (16 atoms): from 6 s (242 k-points, light settings) to 24 s (242 k-points, spin-polarised, light settings) on 4 vCPUs, summing to 78 s.", "r²SCAN relaxation (16 atoms, 288 k-points, 6 steps): 37 s on 4 vCPUs (AMD EPYC).", "r²SCAN single point with band energies, 2 runs (16 atoms, 294 k-points): 7 s (bands at 64 k-points) and 19 s (bands at 153 k-points) on 16 vCPUs (AMD EPYC).", "r²SCAN single point with band energies (16 atoms, 294 k-points, bands at 326 k-points): 3 s on one H100 GPU.", "r²SCAN single point with band energies (16 atoms, 294 k-points, bands at 22 k-points): 13 s on 4 vCPUs (Intel Xeon 6975P-C).", "Together these used 16 vCPU-minutes and 3 s of an H100."]}}